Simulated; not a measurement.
{"formula": "C12H10O2S2", "space_group": "P2_1/c", "property": "electric field gradients and quadrupole couplings", "method": {"name": "r²SCAN+rVV10", "program": "dft", "known_error": "In our tests on 74 crystals, 83 quadrupole couplings of various elements lay typically 10% from the measured ones, and within 25% four times in five, though small ones can be far off."}, "notes": ["The gradients are for atoms at rest. Vzz is the tensor's principal value of largest size. A coupling is the size of eQVzz/h, for the isotope's tabulated quadrupole moment Q (Stone, IAEA, INDC(NDS)-0833, 2021). A site's number counts its element's sites in the structure's order.", "Our tests had no ²H. Where water or a CH₃, NH₃ or NH₄ group turns, a measured coupling is an average, and can be far smaller."], "caution": "Some of these results are doubtful; see the notes after them.", "values": {"sites": {"C1": {"Vzz_1e21_V_per_m2": 4.15, "asymmetry": 0.13}, "C2": {"Vzz_1e21_V_per_m2": -1.44, "asymmetry": 0.85}, "C3": {"Vzz_1e21_V_per_m2": -2.55, "asymmetry": 0.73}, "C4": {"Vzz_1e21_V_per_m2": 2.98, "asymmetry": 0.2}, "C5": {"Vzz_1e21_V_per_m2": 2.06, "asymmetry": 0.05}, "C6": {"Vzz_1e21_V_per_m2": 0.94, "asymmetry": 0.43}, "H1": {"Vzz_1e21_V_per_m2": 2.78, "asymmetry": 0.04, "isotope": "2H", "quadrupole_coupling_size_MHz": 0.192, "highest_NQR_line_MHz": 0.146}, "H2": {"Vzz_1e21_V_per_m2": 2.95, "asymmetry": 0.05, "isotope": "2H", "quadrupole_coupling_size_MHz": 0.204, "highest_NQR_line_MHz": 0.155}, "H3": {"Vzz_1e21_V_per_m2": 2.8, "asymmetry": 0.04, "isotope": "2H", "quadrupole_coupling_size_MHz": 0.194, "highest_NQR_line_MHz": 0.147}, "H4": {"Vzz_1e21_V_per_m2": 2.9, "asymmetry": 0.07, "isotope": "2H", "quadrupole_coupling_size_MHz": 0.2, "highest_NQR_line_MHz": 0.154}, "H5": {"Vzz_1e21_V_per_m2": 2.78, "asymmetry": 0.05, "isotope": "2H", "quadrupole_coupling_size_MHz": 0.192, "highest_NQR_line_MHz": 0.146}, "O": {"Vzz_1e21_V_per_m2": -17.1, "asymmetry": 0.18, "Vzz_axis": "at 88° to its shortest bond (to C)", "isotope": "17O", "quadrupole_coupling_size_MHz": 10.6, "highest_NQR_line_MHz": 3.16}, "S": {"Vzz_1e21_V_per_m2": 16.1, "asymmetry": 0.32, "isotope": "33S", "quadrupole_coupling_size_MHz": 26.9, "highest_NQR_line_MHz": 13.7}}}, "structure": {"cell": {"a": 9.324, "b": 4.941, "c": 13.679, "beta": 122.14}, "sites": [["C", "4e", 0.0717, 0.0894, 0.006], ["C", "4e", 0.1532, 0.221, 0.6008], ["C", "4e", 0.2542, 0.5581, 0.2745], ["C", "4e", 0.2741, 0.0299, 0.6154], ["C", "4e", 0.3288, 0.6296, 0.2144], ["C", "4e", 0.3413, -0.004, 0.5386], ["H", "4e", 0.2386, 0.5322, 0.949], ["H", "4e", 0.2731, 0.6464, 0.3527], ["H", "4e", 0.4086, 0.1779, 0.5392], ["H", "4e", 0.4201, 0.7915, 0.2397], ["H", "4e", 0.4276, 0.6765, 0.0671], ["O", "4e", 0.1127, 0.0678, 0.9345], ["S", "4e", 0.1136, 0.1988, 0.7109]], "relaxed_in": "r²SCAN+rVV10", "starting_structure": "a measured one from the Crystallography Open Database"}, "ground_state": {"method": "r²SCAN+rVV10", "program": "dft", "energy_above_hull_meV_per_atom": 209, "magnetic_order": "none"}, "notes_on_the_results": {"notes": ["By Löwdin's projections, O's p orbital along the axis of Vzz holds 1.84 electrons, and the two across it 1.44 each on average. These counts move charge from anions to cations, so they compare only between sites with like neighbours, and to about 0.03 electron. In our tests such counts followed large changes of a gradient, but not always those of about 10%.", "Where the asymmetry is near 1, Vzz's sign and axis say little.", "The remaining notes are on the crystal's structure and ground state.", "Its volume ends 9% smaller than in the measured structure from which it began. The calculation leaves out thermal and zero-point expansion.", "In our tests on crystals of molecules, so narrow a gap in r²SCAN+rVV10 was typically 25 to 40% narrower than HSE06's, which may itself be too narrow."]}, "run_times": {"this_property": ["r²SCAN+rVV10 single point with electric field gradients (52 atoms, 84 k-points): 16 s on 16 vCPUs (AMD EPYC).", "r²SCAN+rVV10 single point (52 atoms, 84 k-points): 25 s on 16 vCPUs (AMD EPYC).", "Together these used 11 vCPU-minutes."]}}